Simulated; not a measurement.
{"formula": "Ti4TaZn5", "space_group": "P4/mmm", "property": "orbital make-up of the electronic states", "method": {"name": "r²SCAN, with Löwdin's projections of the states", "program": "our DFT code", "known_error": "In our tests on 61 crystals, our DFT code and VASP agreed within 0.05 eV on a centre and 1 point on a share nine times in ten, but another choice of orbitals often changes a share by 10 to 60% of itself, and typically moves a centre by 0.1 eV, or by 0.3 for an early metal's d and 0.7 for a metal's p."}, "notes": ["Our DFT code projects the states on free atoms' orbitals, made orthogonal by Löwdin's method, and our own script averages over energy, so counts and shares are approximate.", "A shell's centre is the mean energy of the middle 80% of its filled states, over all its element's atoms, and its marks are the means around their 10% and 90% points. Its count includes its share of the bonds, so a formally empty shell has one too.", "In our tests against measurement (in arXiv:1505.05245 and arXiv:2007.11150), r²SCAN put the d states of Zn and Cd 1.6 to 3.2 eV too high.", "Energies are from the Fermi level, and states are counted down to −17 eV. A shell may have gaps between its marks, so its centre is a mean and needn't be a level. Weight in a distant band can pull a mark far out, and the centre too.", "Densities of states are of both spins, and are converged to about 5%, except beside narrow peaks and in dips. Those at the Fermi level are averaged over about 0.1 eV, so beside a steep edge they take in its tail.", "The rest of the states lies in shells that aren't named, such as most elements' outer s, or in no orbital, as between the atoms. Most metals' empty p shells aren't projected on, so their neighbours' counts and shares take in part of that weight.", "These states are calculated without spin–orbit coupling, which would split Ta 5d.", "The remaining notes are on the crystal's structure and ground state.", "r²SCAN can give a metal moments that are too large, or that the real one lacks, and can choose the wrong order."], "caution": "The crystal's structure or ground state is in some doubt; see the notes after the results.", "structure": {"cell": {"a": 2.822, "c": 19.388}, "sites": [["Ti", "2g", 0, 0, 0.2011], ["Ti", "2g", 0, 0, 0.4004], ["Ta", "1a", 0, 0, 0], ["Zn", "1d", 0.5, 0.5, 0.5], ["Zn", "2h", 0.5, 0.5, 0.1019], ["Zn", "2h", 0.5, 0.5, 0.3008]], "relaxed_in": "r²SCAN", "starting_structure": "a calculated one from the Alexandria database"}, "values": {"filled_shells": {"Ti 3d": {"electrons_per_atom": 3.2, "centre_eV": -1.47, "lower_mark_eV": -4.2, "upper_mark_eV": -0.4}, "Ta 5d": {"electrons_per_atom": 4.5, "centre_eV": -2.09, "lower_mark_eV": -5.5, "upper_mark_eV": -0.5}, "Zn 3d": {"electrons_per_atom": 9.9, "centre_eV": -7.26, "lower_mark_eV": -7.6, "upper_mark_eV": -6.9}}, "states_at_the_fermi_level_per_eV_per_atom": 0.48, "mean_states_per_eV_per_atom_in_ranges_from_the_fermi_level": {"−1.5 to 0 eV": 0.81, "−0.3 to 0 eV": 0.52, "0 to 0.3 eV": 0.45, "0 to 1.5 eV": 0.65}, "shares_at_the_fermi_level_percent": {"Ti 3d": 69, "Ta 5d": 14, "Zn 3d": 2, "the rest": 16}, "states_at_the_fermi_level_per_eV_per_atom_of_its_element": {"Ti 3d": 0.83, "Ta 5d": 0.66, "Zn 3d": 0.015}}, "ground_state": {"method": "r²SCAN", "program": "our DFT code", "energy_above_hull_meV_per_atom": 28, "magnetic_order": "antiferromagnetic", "kind_of_order_is_decided_in_this_method": false}, "notes_on_the_results": {"notes": ["Within 1.5 eV of the Fermi level the density of states, per eV and atom and averaged over about 0.1 eV, is highest (1.12) at −1.05 eV. It stays above half of that from −2.08 to −0.33 eV, which reaches beyond those 1.5 eV. Within 1.5 eV of the Fermi level it is lowest (0.44) at +0.20 eV.", "The remaining notes are on the crystal's structure and ground state.", "The magnetic order is undecided, since the lowest states are too close to rank with confidence."]}, "run_times": {"this_property": ["Our DFT code, r²SCAN single point with density of states (20 atoms, 507 k-points, 1,587-point k-mesh for the density of states, spin-polarised): 76 s on 16 vCPUs (AMD EPYC)."]}}